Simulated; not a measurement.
{"series": "The Σ59 (3 3 10)[1-10] symmetric tilt boundary in bcc crystals", "what_changes": "the crystal", "about": "These values are gathered from the members' own records, and the series may have further members that aren't given here. A pair of members is compared in the methods that have both. The methods disagree on it if two put it in opposite orders, each by more than any stated margin, and it's otherwise too close to tell if one is within that margin. Signs are counted likewise. A percentage is null where the mean size is within the margin. Agreement between methods doesn't show that they're right.", "quantities": [{"quantity": "the boundary's energy, in J/m²", "methods_and_checks": ["DFT at 0 K in the DFT code, on the lowest form that a search with potentials found, but for any that was set aside. r²SCAN relaxed it, and PBEsol and RPBE are single points, scaled to their own bulk volumes. The parted faces keep the boundary's repeat, with no larger reconstruction, and may keep part of the boundary. This sort missed its lab check, of clean boundaries in metals. The median of three of our higher-energy boundaries stood for a polycrystal. The energies were measured hot, and ours are at 0 K. Works of separation are unchecked."], "members": [{"member": "Mo", "r²SCAN": 2.207, "PBEsol": 2.151, "RPBE": 1.96}, {"member": "Nb", "note": "The grains are distorted even in their middles (an atom's neighbours lie up to 0.13 Å from their places), so the two boundaries interact. ", "r²SCAN": 1.23, "PBEsol": 1.344, "RPBE": 1.209}, {"member": "Ta", "note": "The grains are distorted even in their middles (an atom's neighbours lie up to 0.18 Å from their places), so the two boundaries interact. ", "r²SCAN": 1.341, "PBEsol": 1.385, "RPBE": 1.231}, {"member": "W", "r²SCAN": 2.794, "PBEsol": 2.672, "RPBE": 2.473}], "agreement": {"margin": 0.02, "all methods": {"on_each_member's_sign": {"agree": 4, "disagree": 0}, "on_each_pair's_order": {"agree": 6, "disagree": 0}}, "PBEsol against r²SCAN": {"on_each_member's_sign": {"agree": 4, "disagree": 0}, "on_each_pair's_order": {"agree": 6, "disagree": 0}, "mean_difference": -0.005, "mean_absolute_difference_as_percent_of_the_mean_size": 4.4, "mean_absolute_difference_in_changes_between_members_as_percent_of_their_mean_size": 14.5}, "RPBE against r²SCAN": {"on_each_member's_sign": {"agree": 4, "disagree": 0}, "on_each_pair's_order": {"agree": 6, "disagree": 0}, "mean_difference": -0.175, "mean_absolute_difference_as_percent_of_the_mean_size": 9.2, "mean_absolute_difference_in_changes_between_members_as_percent_of_their_mean_size": 18.7}}}, {"quantity": "the work of separation, in J/m²", "methods_and_checks": ["DFT at 0 K in the DFT code, on the lowest form that a search with potentials found, but for any that was set aside. r²SCAN relaxed it, and PBEsol and RPBE are single points, scaled to their own bulk volumes. The parted faces keep the boundary's repeat, with no larger reconstruction, and may keep part of the boundary. This sort missed its lab check, of clean boundaries in metals. The median of three of our higher-energy boundaries stood for a polycrystal. The energies were measured hot, and ours are at 0 K. Works of separation are unchecked."], "members": [{"member": "Mo", "r²SCAN": 4.46, "PBEsol": 4.77, "RPBE": 3.85}, {"member": "Nb", "note": "The grains are distorted even in their middles (an atom's neighbours lie up to 0.13 Å from their places), so the two boundaries interact. ", "r²SCAN": 3.88, "PBEsol": 4.06, "RPBE": 3.27}, {"member": "Ta", "note": "The grains are distorted even in their middles (an atom's neighbours lie up to 0.18 Å from their places), so the two boundaries interact. ", "r²SCAN": 4.49, "PBEsol": 4.6, "RPBE": 3.85}, {"member": "W", "r²SCAN": 5.27, "PBEsol": 5.47, "RPBE": 4.59}], "agreement": {"margin": 0.04, "all methods": {"on_each_member's_sign": {"agree": 4, "disagree": 0}, "on_each_pair's_order": {"agree": 5, "disagree": 0, "too_close_to_tell": 1}}, "PBEsol against r²SCAN": {"on_each_member's_sign": {"agree": 4, "disagree": 0}, "on_each_pair's_order": {"agree": 5, "disagree": 0, "too_close_to_tell": 1}, "mean_difference": 0.2, "mean_absolute_difference_as_percent_of_the_mean_size": 4.4, "mean_absolute_difference_in_changes_between_members_as_percent_of_their_mean_size": 14.8}, "RPBE against r²SCAN": {"on_each_member's_sign": {"agree": 4, "disagree": 0}, "on_each_pair's_order": {"agree": 5, "disagree": 0, "too_close_to_tell": 1}, "mean_difference": -0.635, "mean_absolute_difference_as_percent_of_the_mean_size": 14.0, "mean_absolute_difference_in_changes_between_members_as_percent_of_their_mean_size": 5.7}}}, {"quantity": "the excess volume, in Å³/Å²", "methods_and_checks": ["DFT at 0 K in the DFT code, on the lowest form that a search with potentials found, but for any that was set aside. r²SCAN relaxed it, and PBEsol and RPBE are single points, scaled to their own bulk volumes. The parted faces keep the boundary's repeat, with no larger reconstruction, and may keep part of the boundary. This sort missed its lab check, of clean boundaries in metals. The median of three of our higher-energy boundaries stood for a polycrystal. The energies were measured hot, and ours are at 0 K. Works of separation are unchecked."], "members": [{"member": "Mo", "r²SCAN": 0.29}, {"member": "Nb", "note": "The grains are distorted even in their middles (an atom's neighbours lie up to 0.13 Å from their places), so the two boundaries interact. ", "r²SCAN": 0.11}, {"member": "Ta", "note": "The grains are distorted even in their middles (an atom's neighbours lie up to 0.18 Å from their places), so the two boundaries interact. ", "r²SCAN": 0.2}, {"member": "W", "r²SCAN": 0.35}]}]}